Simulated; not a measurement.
{"formula": "GaN", "space_group": "P4_2/mnm", "property": "relaxed structure and formation energy", "method": {"name": "r²SCAN", "program": "dft", "known_error": "On compounds other than oxides and halides in our tests, it missed measured formation enthalpies by 0.06 eV per atom and volumes by 1.6% on average. Its competing phases and elements may have used any of our builds. Put on one zero, their energies agreed within 0.13 meV per atom in nine of ten, but about one magnetic run in fifty ended in another state."}, "notes": ["A learned potential took the relaxation's first steps, and DFT finished it. No distortion of lower symmetry was looked for, except any that an order of spins or orbitals brings, so the crystal may be unstable against one.", "The hull is built from a list of measured and predicted phases of these elements, in the same method. Most of those were relaxed by a learned potential and then loosely by DFT, which in a few left the potential's cell as it was.", "The formation energy is relative to α-Ga and N₂ molecules.", "The gap in r²SCAN is typically 20 to 30% too narrow, by our tests."], "structure": {"cell": {"a": 5.468, "c": 3.182}, "sites": [["Ga", "4f", 0.1792, 0.1792, 0], ["N", "4g", 0.1828, 0.8172, 0]], "relaxed_in": "r²SCAN", "before_relaxation": {"source": "a calculated one from the Alexandria database", "space_group": "P4_2/mnm", "cell": {"a": 5.529, "c": 3.212}, "sites": [["Ga", "4f", 0.1795, 0.1795, 0], ["N", "4g", 0.1823, 0.8177, 0]]}}, "values": {"formation_energy_eV_per_atom": -0.598, "energy_above_hull_meV_per_atom": 56, "cohesive_energy_eV_per_atom": 4.41, "band_gap_eV": 2.34, "gap_is_direct": true, "least_direct_gap_eV": 2.34, "density_g_per_cm3": 5.84, "volume_Å3_per_atom": 11.89, "magnetic_order": "none", "dimensions_of_bonding": 3, "is_polar": false, "nearest_neighbours_Å": {"Ga–N": 1.92}, "neighbours": {"Ga": "4 N (2 at 1.92 and 2 at 1.98 Å) [GaN₄ tetrahedron, angles 91 to 113°]", "N": "4 Ga (2 at 1.92 and 2 at 1.98 Å)"}, "shortest_distances_of_other_pairs_Å": {"Ga–Ga": 2.77}, "lowest_mixture_of_other_formulas": [{"formula": "N2", "space_group": "Pa-3", "share_of_atoms": 0.5, "formation_energy_eV_per_atom": -0.016, "structure_is_from": "the Materials Project"}, {"formula": "Ga", "share_of_atoms": 0.5}], "energy_above_that_mixture_meV_per_atom": -590}, "measured": ["Measured on GaN (2H, P63mc): band gap 3.4 eV.", "Measured on GaN (P63mc): band gap 3.36 eV (bulk).", "Measured on GaN (2H, P63mc): band gap 3.39 eV (300 K).", "Measured on GaN (wurtzite, P63mc): band gap 3.4 eV (optical).", "Measured on GaN (hexagonal, P63mc): band gap 3.45 eV.", "Measured on GaN (P63mc): band gap 3.4 eV (bulk).", "Measured on GaN (P63mc): cohesive energy 4.56 eV per atom.", "Measured on GaN (P63mc): cohesive energy 901 kJ/mol (heats of formation).", "Measured on GaN (wurtzite, P63mc): cohesive energy 4.64 eV per atom.", "Measured on GaN (wurtzite, P63mc): density 6.15 g/cm³.", "Measured on GaN (wurtzite, P63mc): density 6.1 g/cm³ (300 K).", "Measured on GaN (hexagonal, P63mc): density 6.1 g/cm³ (293 K).", "Measured on GaN (P63mc): formation enthalpy -37.7 kcal/mol, or -0.817 eV/atom (N2 equilibrium pressure).", "Measured on GaN (P63mc): formation enthalpy -160 kJ/mol (298 K, thermochemical tables).", "Measured on GaN (P63mc): formation enthalpy -130 kJ/mol (a quantity whose measured values have been debated).", "Measured on GaN (P63mc): volume 11.52 Å³/atom (diffraction)."], "notes_on_the_results": {"notes": ["Through its 4 N, Ga shares an edge with 1 Ga, and corners with 10 Ga (Ga–N–Ga 112 to 113°).", "The crystal lies 56 meV per atom above another structure of this formula, one from the Materials Project in space group P6_3mc. That structure has a formation energy of −0.653 eV per atom and 11.4 Å³ per atom, and is listed with 4 atoms in its primitive cell. On its own mesh of k-points, that structure's gap is 2.4 eV in r²SCAN.", "No moments survive from a start with parallel spins.", "The band gap is direct, at Γ."]}, "run_times": {"relaxation_and_ground_state": ["The learned potential PET-MAD, first guess at the structure, which DFT may not use (8 atoms): 13 s on 4 vCPUs (Intel Xeon).", "r²SCAN single point, 2 runs (8 atoms): 6 s (90 k-points, spin-polarised) and 7 s (384 k-points) on 4 vCPUs (AMD EPYC).", "r²SCAN relaxation (8 atoms, 90 k-points, 5 steps): 7 s on 4 vCPUs (AMD EPYC).", "r²SCAN single point with band energies, 4 runs (8 atoms, 90 k-points): from 3 s (bands at 3 k-points) to 7 s (bands at 69 k-points) on 4 vCPUs (AMD EPYC), summing to 20 s.", "Together these used 3.5 vCPU-minutes."]}}